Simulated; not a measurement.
{"formula": "CuVO(SeO3)2", "space_group": "P2_1/c", "property": "band gap and magnetic moments under pressure", "method": {"name": "r²SCAN+rVV10, from cells of slightly less and more volume with the shape and atoms relaxed, at 0 K", "program": "dft", "known_error": "In our tests of r²SCAN on nine mostly stiff crystals without moments, the gap's dE/d ln V was on average 1.0 eV from the measured one and its dE/dP 7 meV per GPa, though a soft crystal's error per GPa can be many times that, and those tests say nothing of a magnet's slopes."}, "notes": ["Its molecules, chains or layers are only weakly bound to one another, so the modulus, and any slope per GPa, is rough.", "The remaining notes are on the crystal's structure and ground state.", "r²SCAN binds monovalent Cu in oxides too weakly against divalent Cu and the metal, by about 0.1 eV for each Cu atom in our test against measurement. So it makes Cu₂O unstable against CuO and Cu, though the real one is stable.", "Without a U, the gap in r²SCAN+rVV10 of a compound with moments on an open d shell can be several times too narrow.", "r²SCAN+rVV10 can choose the wrong magnetic order, or give one to a crystal that really has none."], "caution": "Some of these results are doubtful; see the notes after them.", "structure": {"cell": {"a": 7.865, "b": 8.826, "c": 8.415, "beta": 101.04}, "sites": [["Cu", "4e", 0.1323, 0.1231, 0.4836], ["V", "4e", 0.2005, 0.5068, 0.4454], ["Se", "4e", 0.1771, 0.673, 0.785], ["Se", "4e", 0.383, 0.2305, 0.2506], ["O", "4e", 0.0587, 0.595, 0.6103], ["O", "4e", 0.0822, 0.5923, 0.9325], ["O", "4e", 0.0839, 0.6534, 0.2748], ["O", "4e", 0.2286, 0.181, 0.0787], ["O", "4e", 0.2772, 0.1028, 0.7702], ["O", "4e", 0.3349, 0.1074, 0.3873], ["O", "4e", 0.365, 0.6109, 0.5179]], "relaxed_in": "r²SCAN+rVV10", "starting_structure": "a measured one from the Crystallography Open Database"}, "values": {"gap_slope_with_pressure_meV_per_GPa": 6.6, "gap_slope_with_log_volume_eV": -0.23, "least_direct_gap_slope_with_log_volume_eV": -0.25, "log_moment_slope_with_log_volume": 0.15, "hydrostatic_bulk_modulus_GPa": 35.2}, "ground_state": {"method": "r²SCAN+rVV10", "program": "dft", "energy_above_hull_meV_per_atom": 15, "band_gap_eV": 0.48, "magnetic_order": "antiferromagnetic"}, "notes_on_the_results": {"notes": ["With 2% less and more volume (steps of 0.02 in ln V), and the shape and atoms relaxed, in the same magnetic order, the pressure changes by +0.79 and −0.62 GPa, which is a bulk modulus of 35.2 GPa. Each 1% of volume changes a by 0.65%, b by 0.15% and c by 0.17%, and the angles too.", "The r²SCAN+rVV10 gap changes by +6 meV when squeezed and by −3 meV when stretched, so dE/d ln V is −0.23 eV and dE/dP is 6.6 meV per GPa. The two sides differ, so that slope is rough.", "The least direct gap changes by +6 meV when squeezed and by −4 meV when stretched, so its dE/d ln V is −0.25 eV and its dE/dP is 7.0 meV per GPa.", "The integral of the spin density's size, which is 0.20 μB per atom, changes by −0.32% when squeezed and by +0.30% when stretched, so d ln m/d ln V is 0.15.", "A slope of under 1 eV in the volume is within the method's error, so even its sign is unsure."]}, "run_times": {"this_property": ["r²SCAN+rVV10 relaxation in a fixed cell, 9 runs (88 atoms, 36 k-points, spin-polarised): from 83 s (1 step) to 5.3 min (7 steps) on 16 vCPUs (AMD EPYC), summing to 31 min.", "r²SCAN+rVV10 single point with band energies, 3 runs (88 atoms, 36 k-points, bands at 36 k-points, spin-polarised): 2.4 to 3.1 min each on 16 vCPUs (AMD EPYC), summing to 8.4 min.", "Together these used 11 vCPU-hours."]}}